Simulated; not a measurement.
{"formula": "AlF3", "space_group": "Cmcm", "property": "surface energy and band edges", "of": {"face": "(0 1 0)", "termination": "half a plane of Al, with F at 0.33 Å beneath it as cut"}, "method": {"name": "r²SCAN on a slab, with HSE06 for the band edges that are marked so", "program": "dft", "known_error": "In our tests on ten faces, ionisation energies were on average 0.4 eV off in HSE06 and 0.8 in r²SCAN, and up to 1.1 and 1.7 too low (MgO), and seven faces' affinities 0.3 and 0.4 eV off on average, and up to 0.9 and 1.2; the surface energy is untested."}, "notes": ["The band edges are the crystal's own, and leave out the face's states in the gap.", "The cut leaves half of one plane on each side, and a face that ends in a whole plane can have very different values.", "The cut breaks 12.2 Al–F (1.80 Å) bonds per nm², for the two new faces together.", "The slab is bare and stoichiometric. A learned potential (PET-OMat) chose its cut and starting positions, from which r²SCAN relaxed it, with its middle held. A reconstruction may have been missed.", "The remaining notes are on the crystal's structure and ground state.", "A real form can lie above another if it is made at high pressure or temperature. DFT can also misrank two forms, as r²SCAN puts rutile above anatase, and hcp Co above bcc.", "The gap of a halide in r²SCAN is typically 25 to 35% too narrow, by our tests."], "caution": "Some of these results are doubtful; see the notes after them.", "structure": {"cell": {"a": 6.927, "b": 11.936, "c": 7.083}, "sites": [["Al", "4a", 0, 0, 0], ["Al", "8d", 0.25, 0.25, 0], ["F", "4c", 0, 0.0274, 0.25], ["F", "8f", 0, 0.2861, 0.0355], ["F", "8g", 0.2223, 0.7269, 0.25], ["F", "16h", 0.1841, 0.1051, 0.5313]], "relaxed_in": "r²SCAN", "starting_structure": "a measured one from the Crystallography Open Database", "slab": {"atoms": 72, "thickness_A": 17.9, "surface_cell": {"a": 6.93, "b": 7.08, "gamma": 90.0}}}, "values": {"surface_energy_J_per_m2": 0.78, "ionisation_energy_eV": 11.68, "electron_affinity_eV": 2.76, "ionisation_energy_hse06_eV": 12.86, "electron_affinity_hse06_eV": 2.6, "gap_at_face_eV": 7.8, "filled_surface_states_above_valence_top_eV": 1.11, "tensile_surface_stress_averaged_over_directions_N_per_m": 0.4, "outer_atoms_move_out_from_slab_middle_A": {"Al": -0.72}}, "ground_state": {"method": "r²SCAN", "program": "dft", "energy_above_hull_meV_per_atom": 8, "magnetic_order": "none"}, "notes_on_the_results": {"notes": ["Relaxing forms new Al–F bonds of 1.84 Å in place of severed ones.", "It moves Al atoms by up to 1.9 Å, so the values are of a face that has rearranged, and may no longer end as it was cut.", "The surface energy isn't converged with thickness: a thinner slab gives 0.89 J/m².", "The gap is wider than any in our tests, so the band edges may be off by more than in those.", "The surface stress isn't converged with thickness: a thinner slab gives 0.9 N/m.", "The remaining notes are on the crystal's structure and ground state.", "The crystal lies 8 meV per atom above another structure of this formula, a measured one (COD 1000467) in space group R-3c."]}, "run_times": {"this_property": ["The learned potential PET-OMat, first guess at the structure, which DFT may not use (24 atoms): 13 s on 4 vCPUs (Intel Xeon).", "The learned potential PET-OMat, screening and relaxations of candidate slabs, 3 runs (at most 128 atoms): from 3.0 min (1 face) to 14 min (12 faces) on 16 vCPUs, summing to 21 min.", "r²SCAN relaxation in a fixed cell, 6 runs (cell with vacuum): from 24 s (48 atoms, 9 k-points, 7 steps) to 1.9 min (144 atoms, 6 k-points, 6 steps) on 16 vCPUs (AMD EPYC), summing to 4.7 min.", "r²SCAN single point, 7 runs: from 8 s (48 atoms, 24 k-points) to 57 s (144 atoms, 6 k-points, cell with vacuum) on 16 vCPUs (AMD EPYC), summing to 3.0 min.", "r²SCAN single point, 5 runs: from 12 s (24 atoms, 45 k-points) to 42 s (48 atoms, 9 k-points, cell with vacuum) on 4 vCPUs (AMD EPYC), summing to 1.8 min.", "r²SCAN single point with band energies, 3 runs (cell with vacuum): from 42 s (72 atoms, 9 k-points, bands at 16 k-points) to 3.3 min (144 atoms, 6 k-points, bands at 17 k-points) on 16 vCPUs (AMD EPYC), summing to 4.8 min.", "r²SCAN single point with band energies (24 atoms, 3×3×3 k-mesh, bands at 1 k-point): 8 s on 4 vCPUs (AMD EPYC).", "HSE06 single point with band energies (24 atoms, 3×3×3 k-mesh, bands at 1 k-point): 23 s on 16 vCPUs (AMD EPYC).", "HSE06 single point, 3 runs (4 k-points, cell with vacuum): from 5.3 min (48 atoms) to 60 min (96 atoms) on 16 vCPUs (AMD EPYC), summing to 72 min.", "Together these used 28 vCPU-hours.", "These runs were for 3 cuts of its faces together."]}}